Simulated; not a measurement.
{"material": "ScIr on β-Ga₂O₃(001)", "family": "contacts to zinc oxide and gallium oxide", "design": {"semiconductor": "beta-Ga2O3", "face": "(001)", "contact": "ScIr"}, "name": "ScIr on β-Ga₂O₃(001)", "semiconductor": "beta-Ga2O3", "semiconductor_face": "(001)", "contact": "ScIr", "contact_structure": "relaxed from COD 1537629", "contact_space_group": "Pm-3m", "spin": "none, so any magnetic order is left out", "terminating_element": null, "segregated_element": null, "method": "Periodic cells of alternating semiconductor and contact, each with two interfaces and its own orientation of the contact, which takes the strain. The learned potential PET-MAD chose each cell's endings and arrangement. The DFT code then relaxed all but the semiconductor's middle in r²SCAN (PAW, 480 eV). A barrier joins r²SCAN's Fermi level to the bulk's HSE06 band edges through the electrostatic potential in that middle. It and the interface energy are means of the cell's two interfaces. The interface energy is against the bulk semiconductor and the strained contact, whose strain energy is the learned potential's, at the chemical potentials given, which are in the middle of any range that is left free, and against the pure element for any added atoms. That with no reservoir has each cell at the potentials that favour it least, of those that the two crystals allow. A relaxation has settled once its forces are under 0.12 eV/Å and the next step promises under 0.03 eV, or once they are under 0.35 eV/Å and two steps have gained under 0.03 eV.", "check_against_measurements": {"summary": "This method failed its comparison with measurements on such contacts. Against published electron barriers of 28 contacts on ZnO and β-Ga₂O₃, it was 0.57 eV off (root mean square), and 0.28 eV too low on average. The difference between two contacts was 0.75 eV off, which is worse than the 0.25 eV of predicting none, as it makes barriers vary with the metal far more than measured ones do. Compounds and interface energies are unchecked. That comparison came before the search was made to favour stoichiometric faces, and a rerun of most of its cases was still worse than predicting none. The calculated gaps of ZnO and β-Ga₂O₃ are only 2.50 and 4.19 eV, against a measured 3.35 (as quoted in Allen's thesis, University of Canterbury, 2008) and 4.88 (as quoted by Mock et al., Physical Review B 96, 245205, 2017), so hole barriers are probably too low. So these values are this method's, and aren't known to be a real contact's.", "properties": {}}, "notes": ["every interface is clean and at 0 K; the search lets the outer 3 to 4 Å of each crystal mix, which for a reactive metal can take up most or all of the contact, as that may be only 11 Å thick", "the search is short and can miss the lowest arrangement, and the barriers have no image lowering or band bending", "the k-mesh is shifted to leave out the zone's centre, so states at a band's very edge aren't sampled; a negative barrier means that the Fermi level lies in the band, and its size is rough", "in choosing the cells, any more or less O than a stoichiometric face has was priced at whichever end of the semiconductor's range of chemical potentials favours it least"], "caution": "Some of these results are doubtful; see the notes after them.", "electron_barrier_eV": -0.15, "hole_barrier_eV": 4.33, "hse06_band_gap_eV": 4.19, "interface_energy_J_per_m2": -1.73, "interface_energy_with_no_reservoir_J_per_m2": 0.0, "values_are": "means over the cells", "cells_without_a_result": 0, "barrier_standard_error_eV": 0.27, "barrier_standard_error_is": "from the 0.27 eV by which such a contact's cells usually scatter", "chemical_potentials_against_the_elements_eV": {"Ga": -2.61, "O": -1.74, "Sc": -1.14, "Ir": -1.14}, "cells": [{"contact_face": "(100)", "contact_strains_percent": [-4.6, -5.4], "area_angstrom2": 74.5, "formula": "Ga64Ir32O100Sc40", "electron_barrier_eV": -0.15, "hole_barrier_eV": 4.33, "interface_energy_J_per_m2": -1.73, "k_mesh": [4, 2, 1], "largest_force_eV_per_angstrom": 0.042, "relaxation_settled": true, "thickest_mixed_layer_angstrom": 2.4, "contact_atoms": 72, "contact_atoms_over_3.6_angstrom_from_the_semiconductors": 42, "structure_from_the_learned_potential": {"lattice_angstrom": [[-6.077, 0.0, 0.0], [0.0, -12.256, 0.0], [-0.77, -2.881, 38.787]], "species": ["Ir", "Ir", "Ir", "Ir", "Ir", "Ir", "Ir", "Ir", "Ga", "Ga", "Sc", "Sc", "Sc", "Sc", "Sc", "Sc", "O", "O", "O", "O", "O", "O", "Sc", "Sc", "Ga", "Ga", "O", "O", "Ga", "Ga", "Ga", "Ga", "O", "O", "O", "O", "O", "O", "O", "O", "Ga", "Ga", "Ga", "Ga", "O", "O", "O", "O", "Ga", "Ga", "Ga", "Ga", "O", "O", "O", "O", "O", "O", "O", "O", "Ga", "Ga", "Ga", "Ga", "O", "O", "O", "O", "Ga", "Ga", "Ga", "Ga", "O", "O", "O", "O", "O", "O", "O", "O", "Ga", "Ga", "Ga", "Ga", "O", "O", "O", "O", "Ga", "Ga", "Ga", "Ga", "O", "O", "O", "O", "O", "O", "O", "O", "Ga", "Ga", "Ga", "Ga", "O", "O", "O", "O", "Ga", "Ga", "Ga", "Ga", "O", "O", "O", "O", "O", "O", "O", "O", "Ga", "Ga", "Ga", "Ga", "O", "O", "O", "O", "Ga", "Ga", "Ga", "Ga", "O", "O", "O", "O", "O", "O", "O", "O", "Ga", "Ga", "Ga", "Ga", "O", "O", "O", "O", "Ga", "Ga", "Ga", "Ga", "O", "O", "O", "O", "O", "O", "O", "O", "Ga", "Ga", "Ga", "Ga", "O", "O", "O", "O", "Ga", "Ga", "Ga", "Ga", "O", "O", "O", "O", "O", "O", "O", "O", "Sc", "Sc", "Sc", "Sc", "Sc", "Sc", "Sc", "Sc", "Ir", "Ir", "Ir", "Ir", "Ir", "Ir", "Ir", "Ir", "Sc", "Sc", "Sc", "Sc", "Sc", "Sc", "Sc", "Sc", "Ir", "Ir", "Ir", "Ir", "Ir", "Ir", "Ir", "Ir", "Sc", "Sc", "Sc", "Sc", "Sc", "Sc", "Sc", "Sc", "Ir", "Ir", "Ir", "Ir", "Ir", "Ir", "Ir", "Ir", "Sc", "Sc", "Sc", "Sc", "Sc", "Sc", "Sc", "Sc"], "cartesian_positions_angstrom": [[-4.552, -3.233, -14.135], [-1.514, -3.232, -14.134], [-4.555, -0.099, -14.083], [-1.516, -0.099, -14.083], [-4.55, -6.128, -14.045], [-1.512, -6.128, -14.045], [-4.552, -9.396, -13.709], [-1.514, -9.396, -13.709], [-6.07, -1.706, -12.794], [-3.034, -1.706, -12.794], [-3.032, -7.537, -12.386], [-6.071, -7.537, -12.386], [-3.034, -11.141, -12.117], [0.005, -11.141, -12.117], [-3.033, -4.483, -12.113], [-6.071, -4.483, -12.113], [-6.074, -6.18, -10.785], [-3.036, -6.18, -10.785], [-1.51, -12.063, -10.649], [-4.548, -12.064, -10.648], [-1.515, -4.009, -10.614], [-4.553, -4.009, -10.613], [-1.505, -2.014, -10.384], [-4.543, -2.016, -10.38], [-4.551, -8.854, -10.345], [-1.513, -8.854, -10.345], [-3.032, -9.977, -9.971], [-6.071, -9.977, -9.971], [-1.517, -5.755, -9.6], [-4.556, -5.755, -9.6], [-3.033, -11.734, -9.299], [-6.071, -11.733, -9.299], [-3.026, -1.45, -8.978], [0.011, -1.45, -8.978], [-4.554, -7.611, -8.835], [-1.519, -7.611, -8.834], [-3.036, -5.484, -8.238], [0.002, -5.483, -8.238], [-1.514, -11.677, -8.012], [-4.552, -11.677, -8.012], [-6.075, -7.418, -7.474], [-3.037, -7.418, -7.472], [-1.523, -1.318, -7.344], [-4.561, -1.317, -7.342], [-4.556, -3.216, -7.312], [-1.518, -3.216, -7.312], [0.002, -9.343, -7.178], [-3.036, -9.343, -7.178], [-3.038, -4.202, -6.871], [0.001, -4.201, -6.87], [-1.517, -10.252, -6.746], [-4.555, -10.252, -6.746], [-4.556, -7.056, -6.293], [-3.041, -0.983, -6.283], [-1.517, -7.057, -6.293], [-0.003, -0.983, -6.283], [-4.558, -10.806, -5.031], [-3.039, -4.597, -5.091], [-1.519, -10.806, -5.031], [-0.0, -4.597, -5.091], [-4.557, -7.505, -4.484], [-3.038, -1.377, -4.484], [-1.519, -7.505, -4.484], [0.0, -1.377, -4.484], [-4.557, -2.371, -4.196], [-3.038, -8.498, -4.196], [-1.519, -2.371, -4.196], [0.0, -8.498, -4.196], [-4.557, -4.28, -3.866], [-3.038, -10.408, -3.866], [-1.519, -4.28, -3.866], [0.0, -10.408, -3.866], [-4.557, -6.171, -3.178], [-3.038, -0.043, -3.178], [-1.519, -6.171, -3.178], [0.0, -0.043, -3.178], [-4.557, -10.242, -2.462], [-3.038, -4.115, -2.462], [-1.519, -10.242, -2.462], [0.0, -4.115, -2.462], [-4.557, -12.133, -1.775], [-3.038, -6.005, -1.775], [-1.519, -12.133, -1.775], [0.0, -6.005, -1.775], [-4.557, -1.787, -1.445], [-3.038, -7.915, -1.445], [-1.519, -1.787, -1.445], [0.0, -7.915, -1.445], [-4.557, -8.908, -1.156], [-3.038, -2.78, -1.156], [-1.519, -8.908, -1.156], [0.0, -2.78, -1.156], [-4.557, -5.652, -0.616], [-3.038, -11.78, -0.616], [-1.519, -5.652, -0.616], [0.0, -11.78, -0.616], [-4.557, -9.376, 0.616], [-3.038, -3.248, 0.616], [-1.519, -9.376, 0.616], [0.0, -3.248, 0.616], [-4.557, -6.119, 1.156], [-3.038, -12.247, 1.156], [-1.519, -6.119, 1.156], [0.0, -12.247, 1.156], [-4.557, -0.985, 1.445], [-3.038, -7.113, 1.445], [-1.519, -0.985, 1.445], [0.0, -7.113, 1.445], [-4.557, -2.894, 1.775], [-3.038, -9.022, 1.775], [-1.519, -2.894, 1.775], [0.0, -9.022, 1.775], [-4.557, -4.785, 2.462], [-3.038, -10.913, 2.462], [-1.519, -4.785, 2.462], [0.0, -10.913, 2.462], [-4.557, -8.857, 3.178], [-3.038, -2.729, 3.178], [-1.519, -8.857, 3.178], [0.0, -2.729, 3.178], [-4.557, -10.747, 3.866], [-3.038, -4.619, 3.866], [-1.519, -10.747, 3.866], [0.0, -4.619, 3.866], [-4.557, -0.401, 4.196], [-3.038, -6.529, 4.196], [-1.519, -0.401, 4.196], [0.0, -6.529, 4.196], [-4.557, -7.522, 4.484], [-3.038, -1.394, 4.484], [-1.519, -7.522, 4.484], [0.0, -1.394, 4.484], [-4.558, -4.265, 5.074], [-3.037, -10.393, 5.074], [-1.52, -4.265, 5.074], [0.001, -10.393, 5.075], [-4.564, -8.002, 6.269], [-3.033, -1.874, 6.269], [-1.525, -8.002, 6.269], [0.006, -1.874, 6.269], [-4.562, -4.705, 6.833], [-3.03, -10.833, 6.834], [-6.068, -10.833, 6.834], [-1.524, -4.705, 6.833], [-4.549, -11.847, 7.223], [-3.044, -5.719, 7.222], [-1.511, -11.846, 7.224], [-0.006, -5.718, 7.223], [-3.047, -7.668, 7.375], [-0.009, -7.668, 7.375], [-1.511, -1.54, 7.375], [-4.549, -1.541, 7.375], [-4.553, -3.371, 8.187], [-3.041, -9.498, 8.187], [-0.004, -9.498, 8.188], [-1.511, -3.37, 8.188], [-3.01, -1.341, 8.83], [-1.541, -7.47, 8.83], [-6.05, -1.342, 8.83], [-4.58, -7.469, 8.831], [-5.999, -3.121, 9.647], [-1.589, -9.248, 9.647], [-4.628, -9.248, 9.648], [-2.96, -3.121, 9.648], [-3.051, -5.009, 9.918], [-4.538, -11.136, 9.921], [-1.499, -11.136, 9.923], [-0.013, -5.009, 9.921], [-3.016, -12.143, 9.904], [-6.054, -12.144, 9.904], [-1.535, -6.016, 9.904], [-4.573, -6.015, 9.904], [-4.45, -2.943, 10.921], [-3.138, -9.071, 10.923], [-0.101, -9.071, 10.926], [-1.411, -2.944, 10.926], [-2.977, -0.354, 11.679], [-6.013, -0.35, 11.68], [-4.609, -6.484, 11.679], [-1.574, -6.48, 11.68], [-4.406, -1.514, 12.575], [-3.176, -7.636, 12.578], [-0.138, -7.624, 12.584], [-1.367, -1.502, 12.582], [-1.073, -4.582, 12.74], [-0.451, -10.705, 12.736], [-3.49, -10.721, 12.746], [-4.11, -4.6, 12.754], [-5.542, -3.003, 14.379], [-2.503, -3.004, 14.379], [-5.099, -9.13, 14.382], [-2.06, -9.129, 14.382], [-2.356, -5.99, 14.544], [-5.247, -12.124, 14.533], [-5.398, -5.989, 14.549], [-2.206, -12.124, 14.537], [-0.825, -1.458, 16.179], [-0.683, -10.628, 16.212], [-0.695, -7.582, 16.188], [-0.84, -4.497, 16.228], [-3.863, -1.457, 16.176], [-3.722, -10.628, 16.211], [-3.733, -7.58, 16.184], [-3.877, -4.498, 16.228], [-2.323, -2.958, 17.91], [-2.279, -12.182, 17.892], [-2.238, -9.106, 17.902], [-2.282, -6.05, 17.922], [-5.361, -2.959, 17.91], [-5.316, -12.182, 17.892], [-5.275, -9.106, 17.902], [-5.32, -6.05, 17.921], [-0.775, -1.433, 19.631], [-0.744, -10.652, 19.613], [-0.747, -7.594, 19.605], [-0.777, -4.49, 19.608], [-3.813, -1.433, 19.631], [-3.783, -10.652, 19.614], [-3.785, -7.594, 19.605], [-3.815, -4.49, 19.609], [-2.29, -2.944, 21.336], [-2.28, -12.152, 21.324], [-2.271, -9.158, 21.327], [-2.282, -6.04, 21.274], [-5.328, -2.944, 21.337], [-5.318, -12.152, 21.324], [-5.31, -9.158, 21.327], [-5.32, -6.04, 21.274], [-0.767, -1.369, 23.097], [-0.756, -10.684, 23.12], [-0.758, -7.604, 22.947], [-0.767, -4.512, 22.968], [-3.805, -1.369, 23.096], [-3.795, -10.684, 23.12], [-3.796, -7.604, 22.947], [-3.805, -4.512, 22.968]]}, "structure_relaxed_in_r2scan": {"lattice_angstrom": [[-6.077, 0.0, 0.0], [0.0, -12.256, 0.0], [-0.768, -2.845, 38.754]], "species": ["Ir", "Ir", "Ir", "Ir", "Ir", "Ir", "Ir", "Ir", "Ga", "Ga", "Sc", "Sc", "Sc", "Sc", "Sc", "Sc", "O", "O", "O", "O", "O", "O", "Sc", "Sc", "Ga", "Ga", "O", "O", "Ga", "Ga", "Ga", "Ga", "O", "O", "O", "O", "O", "O", "O", "O", "Ga", "Ga", "Ga", "Ga", "O", "O", "O", "O", "Ga", "Ga", "Ga", "Ga", "O", "O", "O", "O", "O", "O", "O", "O", "Ga", "Ga", "Ga", "Ga", "O", "O", "O", "O", "Ga", "Ga", "Ga", "Ga", "O", "O", "O", "O", "O", "O", "O", "O", "Ga", "Ga", "Ga", "Ga", "O", "O", "O", "O", "Ga", "Ga", "Ga", "Ga", "O", "O", "O", "O", "O", "O", "O", "O", "Ga", "Ga", "Ga", "Ga", "O", "O", "O", "O", "Ga", "Ga", "Ga", "Ga", "O", "O", "O", "O", "O", "O", "O", "O", "Ga", "Ga", "Ga", "Ga", "O", "O", "O", "O", "Ga", "Ga", "Ga", "Ga", "O", "O", "O", "O", "O", "O", "O", "O", "Ga", "Ga", "Ga", "Ga", "O", "O", "O", "O", "Ga", "Ga", "Ga", "Ga", "O", "O", "O", "O", "O", "O", "O", "O", "Ga", "Ga", "Ga", "Ga", "O", "O", "O", "O", "Ga", "Ga", "Ga", "Ga", "O", "O", "O", "O", "O", "O", "O", "O", "Sc", "Sc", "Sc", "Sc", "Sc", "Sc", "Sc", "Sc", "Ir", "Ir", "Ir", "Ir", "Ir", "Ir", "Ir", "Ir", "Sc", "Sc", "Sc", "Sc", "Sc", "Sc", "Sc", "Sc", "Ir", "Ir", "Ir", "Ir", "Ir", "Ir", "Ir", "Ir", "Sc", "Sc", "Sc", "Sc", "Sc", "Sc", "Sc", "Sc", "Ir", "Ir", "Ir", "Ir", "Ir", "Ir", "Ir", "Ir", "Sc", "Sc", "Sc", "Sc", "Sc", "Sc", "Sc", "Sc"], "cartesian_positions_angstrom": [[-4.555, -3.288, -14.094], [-1.516, -3.288, -14.094], [-4.556, -0.164, -14.061], [-1.518, -0.164, -14.061], [-4.553, -6.202, -13.997], [-1.514, -6.202, -13.997], [-4.554, -9.448, -13.828], [-1.516, -9.448, -13.828], [-6.074, -1.756, -12.805], [-3.036, -1.756, -12.805], [-3.034, -7.616, -12.379], [-6.072, -7.616, -12.379], [-3.036, -11.176, -12.198], [0.002, -11.176, -12.198], [-3.035, -4.539, -12.121], [-6.074, -4.539, -12.121], [-6.073, -6.21, -10.753], [-3.035, -6.21, -10.753], [-1.516, -12.074, -10.629], [-4.554, -12.074, -10.629], [-1.516, -4.037, -10.587], [-4.554, -4.037, -10.587], [-1.516, -2.038, -10.454], [-4.554, -2.038, -10.454], [-4.554, -8.827, -10.301], [-1.516, -8.827, -10.302], [-3.035, -9.966, -9.934], [-6.073, -9.966, -9.934], [-1.516, -5.762, -9.608], [-4.554, -5.762, -9.608], [-3.036, -11.736, -9.335], [-6.074, -11.736, -9.335], [-3.035, -1.431, -8.908], [0.003, -1.431, -8.908], [-4.555, -7.595, -8.75], [-1.517, -7.595, -8.75], [-3.037, -5.469, -8.205], [0.002, -5.469, -8.206], [-1.517, -11.65, -7.998], [-4.555, -11.65, -7.998], [-6.075, -7.381, -7.459], [-3.037, -7.381, -7.459], [-1.519, -1.294, -7.384], [-4.557, -1.294, -7.384], [-4.556, -3.2, -7.234], [-1.518, -3.2, -7.234], [0.001, -9.303, -7.074], [-3.037, -9.303, -7.074], [-3.037, -4.188, -6.866], [0.001, -4.188, -6.866], [-1.518, -10.251, -6.757], [-4.556, -10.251, -6.757], [-4.556, -7.008, -6.246], [-3.038, -0.969, -6.262], [-1.518, -7.008, -6.246], [0.0, -0.969, -6.262], [-4.557, -10.782, -5.007], [-3.038, -4.578, -5.058], [-1.519, -10.782, -5.007], [0.0, -4.578, -5.058], [-4.557, -7.505, -4.484], [-3.038, -1.377, -4.484], [-1.519, -7.505, -4.484], [0.0, -1.377, -4.484], [-4.557, -2.371, -4.196], [-3.038, -8.498, -4.196], [-1.519, -2.371, -4.196], [0.0, -8.498, -4.196], [-4.557, -4.28, -3.866], [-3.038, -10.408, -3.866], [-1.519, -4.28, -3.866], [0.0, -10.408, -3.866], [-4.557, -6.171, -3.178], [-3.038, -0.043, -3.178], [-1.519, -6.171, -3.178], [0.0, -0.043, -3.178], [-4.557, -10.242, -2.462], [-3.038, -4.115, -2.462], [-1.519, -10.242, -2.462], [0.0, -4.115, -2.462], [-4.557, -12.133, -1.775], [-3.038, -6.005, -1.775], [-1.519, -12.133, -1.775], [0.0, -6.005, -1.775], [-4.557, -1.787, -1.445], [-3.038, -7.915, -1.445], [-1.519, -1.787, -1.445], [0.0, -7.915, -1.445], [-4.557, -8.908, -1.156], [-3.038, -2.78, -1.156], [-1.519, -8.908, -1.156], [0.0, -2.78, -1.156], [-4.557, -5.652, -0.616], [-3.038, -11.78, -0.616], [-1.519, -5.652, -0.616], [0.0, -11.78, -0.616], [-4.557, -9.376, 0.616], [-3.038, -3.248, 0.616], [-1.519, -9.376, 0.616], [0.0, -3.248, 0.616], [-4.557, -6.119, 1.156], [-3.038, -12.247, 1.156], [-1.519, -6.119, 1.156], [0.0, -12.247, 1.156], [-4.557, -0.985, 1.445], [-3.038, -7.113, 1.445], [-1.519, -0.985, 1.445], [0.0, -7.113, 1.445], [-4.557, -2.894, 1.775], [-3.038, -9.022, 1.775], [-1.519, -2.894, 1.775], [0.0, -9.022, 1.775], [-4.557, -4.785, 2.462], [-3.038, -10.913, 2.462], [-1.519, -4.785, 2.462], [0.0, -10.913, 2.462], [-4.557, -8.857, 3.178], [-3.038, -2.729, 3.178], [-1.519, -8.857, 3.178], [0.0, -2.729, 3.178], [-4.557, -10.747, 3.866], [-3.038, -4.619, 3.866], [-1.519, -10.747, 3.866], [0.0, -4.619, 3.866], [-4.557, -0.401, 4.196], [-3.038, -6.529, 4.196], [-1.519, -0.401, 4.196], [0.0, -6.529, 4.196], [-4.557, -7.522, 4.484], [-3.038, -1.394, 4.484], [-1.519, -7.522, 4.484], [0.0, -1.394, 4.484], [-4.559, -4.27, 5.037], [-3.036, -10.398, 5.038], [-1.52, -4.27, 5.037], [0.002, -10.398, 5.038], [-4.561, -7.99, 6.247], [-3.032, -1.861, 6.247], [-1.522, -7.99, 6.247], [0.007, -1.861, 6.247], [-4.566, -4.684, 6.833], [-3.026, -10.812, 6.834], [-6.065, -10.812, 6.834], [-1.528, -4.684, 6.833], [-4.546, -11.834, 7.129], [-3.047, -5.706, 7.129], [-1.507, -11.834, 7.129], [-0.009, -5.706, 7.129], [-3.045, -7.648, 7.39], [-0.007, -7.648, 7.39], [-1.508, -1.52, 7.391], [-4.546, -1.52, 7.391], [-4.559, -3.345, 8.14], [-3.03, -9.473, 8.141], [0.008, -9.473, 8.141], [-1.522, -3.345, 8.14], [-3.012, -1.301, 8.798], [-1.538, -7.431, 8.798], [-6.05, -1.301, 8.798], [-4.577, -7.431, 8.798], [-5.99, -3.095, 9.66], [-1.595, -9.225, 9.661], [-4.634, -9.225, 9.662], [-2.951, -3.095, 9.661], [-3.049, -4.996, 9.859], [-4.533, -11.125, 9.863], [-1.495, -11.125, 9.864], [-0.01, -4.996, 9.86], [-3.012, -12.133, 9.947], [-6.05, -12.132, 9.947], [-1.532, -6.003, 9.941], [-4.57, -6.003, 9.941], [-4.458, -2.878, 10.854], [-3.127, -9.008, 10.857], [-0.089, -9.008, 10.858], [-1.419, -2.878, 10.854], [-2.942, -0.365, 11.692], [-5.979, -0.364, 11.692], [-4.638, -6.495, 11.685], [-1.6, -6.494, 11.685], [-4.361, -1.56, 12.62], [-3.212, -7.674, 12.618], [-0.174, -7.672, 12.619], [-1.323, -1.558, 12.621], [-1.026, -4.662, 12.871], [-0.506, -10.778, 12.865], [-3.545, -10.782, 12.866], [-4.064, -4.665, 12.872], [-5.507, -3.043, 14.42], [-2.469, -3.043, 14.42], [-5.137, -9.177, 14.416], [-2.098, -9.177, 14.416], [-2.352, -6.065, 14.569], [-5.257, -12.198, 14.552], [-5.391, -6.065, 14.569], [-2.219, -12.198, 14.553], [-0.816, -1.498, 16.207], [-0.703, -10.681, 16.237], [-0.718, -7.633, 16.211], [-0.829, -4.544, 16.244], [-3.854, -1.498, 16.207], [-3.741, -10.682, 16.238], [-3.756, -7.633, 16.211], [-3.868, -4.544, 16.244], [-2.319, -3.0, 17.918], [-2.284, -12.217, 17.915], [-2.25, -9.152, 17.916], [-2.286, -6.095, 17.92], [-5.357, -3.0, 17.918], [-5.322, -12.217, 17.915], [-5.289, -9.152, 17.916], [-5.324, -6.095, 17.92], [-0.776, -1.473, 19.63], [-0.751, -10.681, 19.624], [-0.755, -7.623, 19.613], [-0.779, -4.535, 19.601], [-3.814, -1.473, 19.63], [-3.789, -10.681, 19.624], [-3.793, -7.623, 19.613], [-3.818, -4.535, 19.601], [-2.292, -2.988, 21.317], [-2.283, -12.186, 21.336], [-2.276, -9.177, 21.325], [-2.286, -6.084, 21.284], [-5.33, -2.988, 21.317], [-5.321, -12.186, 21.336], [-5.315, -9.177, 21.325], [-5.324, -6.084, 21.284], [-0.768, -1.427, 23.042], [-0.762, -10.694, 23.101], [-0.763, -7.642, 22.96], [-0.768, -4.547, 22.933], [-3.806, -1.427, 23.042], [-3.8, -10.694, 23.101], [-3.801, -7.642, 22.96], [-3.807, -4.547, 22.933]]}}], "notes_on_the_results": {"notes": ["in cell 1 one or more of the contact's atoms have at least four O neighbours, as in their oxide, which the mixed layer's thickness can miss; the barrier is that of this reacted interface", "at electron barriers under 0.31 eV the Fermi level is inside r²SCAN's own conduction band, whose electrons may hold the barrier up", "in its cell the two crystals have mixed, so the interface isn't abrupt: the barrier there is that of the mixed layer found, and not of the contact's own crystal and face, and the interface energy includes the heat of that reaction, as far as this thin cell and short search let it go", "the search could add or remove atoms at the chemical potentials given, as if from a reservoir, and the interface energy includes what that gained; had the two crystals been their only source, with pure elements left over, the same cells would give 0.00 J/m², or less if those elements reacted in turn", "the valence edge is the highest level on the k-mesh, without spin–orbit coupling, so the gap and the hole barrier may be a little over this method's converged values"]}, "run_times": ["structure search with the learned potential PET-MAD, 2 runs (167 to 236 atoms): 730 to 999 s each on 16 vCPUs (AMD EPYC, Intel Xeon).", "r²SCAN relaxation (236 atoms): 525 s on 16 vCPUs (Intel Xeon).", "r²SCAN single point (236 atoms): 1,079 s on 16 vCPUs (AMD EPYC)."]}